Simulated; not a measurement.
{"formula": "AgCrF6", "space_group": "P-1", "property": "band gap", "method": {"name": "HSE06, without phonons or spin–orbit coupling", "program": "dft", "known_error": "In our tests on 44 magnetic insulators of 3d metals, HSE06 missed the measured gap, mostly an edge of absorption, by 0.7 eV on average, and was usually too wide."}, "notes": ["The least direct gap is taken within one spin.", "HSE06's band edges were sought on its k-mesh, at points where the ground state's bands lie at or near their edges, and where its own levels pointed to a narrower gap. So a place that symmetry doesn't fix is usually taken from those bands, and is only rough.", "Coordinates of k are in the reciprocal axes of the conventional cell.", "The remaining notes are on the crystal's structure and ground state.", "r²SCAN+U can choose the wrong magnetic order, or give one to a crystal that really has none.", "With a U, an order of the d orbitals can distort a crystal far more than it really does."], "values": {"band_gap_eV": 2.46, "gap_type": "indirect", "valence_top_at": "near k = (−0.6, 0.05, 0.34)", "conduction_bottom_at": "zone-boundary point k = (0, 0.5, 0)", "least_direct_gap_eV": 2.57, "least_direct_gap_at": "zone-boundary point k = (0.5, 0, −0.5)", "sizes_of_the_largest_moments_within_atomic_spheres_μB": {"Cr": 1.6, "Ag": 0.65}}, "structure": {"cell": {"a": 4.902, "b": 5.03, "c": 5.399, "alpha": 113.91, "beta": 91.47, "gamma": 118.26}, "sites": [["Ag", "1a", 0, 0, 0], ["Cr", "1f", 0.5, 0, 0.5], ["F", "2i", 0.1423, 0.5944, 0.287], ["F", "2i", 0.2708, 0.1432, 0.7192], ["F", "2i", 0.4288, 0.1643, 0.2654]], "relaxed_in": "r²SCAN+U (U = 1 eV on Cr)", "starting_structure": "a guess, made by putting other elements into a structure that a learned potential had relaxed, and scaling its cell"}, "ground_state": {"method": "r²SCAN+U", "program": "dft", "energy_above_hull_meV_per_atom": 0, "band_gap_eV": 0.71, "magnetic_order": "ferrimagnetic"}, "notes_on_the_results": {"notes": ["Both edges belong to the majority spin.", "The remaining notes are on the crystal's structure and ground state.", "The crystal's relaxation began in space group R-3 with 8 atoms in the primitive cell, and didn't keep that symmetry."]}, "run_times": {"this_property": ["HSE06 single point with band energies (8 atoms, 80 k-points, bands at 9 k-points, spin-polarised): 33 s on 16 vCPUs (AMD EPYC)."]}}